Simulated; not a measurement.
{"formula": "LaCdB5O10", "space_group": "P2_1/c", "property": "band gap", "method": {"name": "HSE06, without phonons or spin–orbit coupling, but for the values that name the coupling", "program": "dft"}, "notes": ["Coordinates of k are in the reciprocal axes of the conventional cell."], "values": {"band_gap_eV": 6.48, "gap_type": "indirect", "valence_top_at": "zone-boundary point k = (0.5, 0.5, 0)", "conduction_bottom_at": "Γ", "least_direct_gap_eV": 6.52, "least_direct_gap_at": "Γ", "band_gap_with_spin_orbit_eV": 6.47}, "structure": {"cell": {"a": 8.786, "b": 7.904, "c": 12.904, "beta": 131.67}, "sites": [["La", "4e", 0.0435, 0.1772, 0.234], ["Cd", "4e", 0.485, 0.5903, 0.876], ["B", "4e", 0.0847, 0.6729, 0.6012], ["B", "4e", 0.1478, 0.6032, 0.9996], ["B", "4e", 0.2745, 0.0304, 0.0567], ["B", "4e", 0.3405, 0.5795, 0.257], ["B", "4e", 0.4755, 0.1747, 0.908], ["O", "4e", 0.0242, 0.7301, 0.9823], ["O", "4e", 0.0949, 0.1098, 0.9228], ["O", "4e", 0.1259, 0.5533, 0.8902], ["O", "4e", 0.1989, 0.7149, 0.2272], ["O", "4e", 0.2213, 0.5297, 0.6383], ["O", "4e", 0.2954, 0.535, 0.1282], ["O", "4e", 0.313, 0.0744, 0.8067], ["O", "4e", 0.3279, 0.6205, 0.5148], ["O", "4e", 0.4233, 0.1693, 0.4226], ["O", "4e", 0.4501, 0.1416, 0.1408]], "relaxed_in": "r²SCAN", "starting_structure": "a measured one from the Crystallography Open Database"}, "ground_state": {"method": "r²SCAN", "program": "dft", "energy_above_hull_meV_per_atom": 0, "band_gap_eV": 5.24, "magnetic_order": "none"}, "notes_on_the_results": {"notes": ["The gap with spin–orbit coupling is HSE06's, less the 0.01 eV that the coupling takes from the gap in r²SCAN on this structure."], "on_the_method": {"known_error": "In our tests on 19 crystals other than halides to which it gave over 6 eV, HSE06 missed the measured gap, mostly an edge of absorption, by 0.65 eV on average, and was usually too narrow."}}, "run_times": {"this_property": ["HSE06 single point with band energies (68 atoms, 8 k-points, bands at 5 k-points): 61 s on 16 vCPUs (AMD EPYC).", "r²SCAN+SOC single point with band energies (68 atoms, 3×3×3 k-mesh, with a search for the band edges over many further k-points): 69 s on 16 vCPUs (AMD EPYC).", "Together these used 35 vCPU-minutes.", "Of these, the runs added for a study of the band edges with spin–orbit coupling (methods run: r²SCAN+SOC) used 18 vCPU-minutes.", "A calculation may also rest on runs that weren't added for it."]}}